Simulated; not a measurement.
{"material": "amorphous Ge₀.₆Zr₀.₄O₂ on monolayer WS₂", "family": "amorphous insulators on monolayer channels", "design": {"channel": "WS2", "host": "Ge", "guest": "Zr", "share": 0.4, "nitrogen": 0}, "what": "one periodic stack of amorphous Ge₀.₆Zr₀.₄O₂ and monolayer WS₂, with two interfaces", "formula": "W12Zr16Ge24H8O84S24", "method": "A stack is periodic, with one perfect trigonal prismatic sheet of 12 formula units between the two faces of a film of the insulator. The film was melted and quenched alone by the learned potential PET-MAD, with every mass set to 25 u, and four hydrogens on each face, which extra anions balance (two H₂O in an oxide). Restraints kept it within 21 Å, the anions apart, and each hydrogen on an anion near its face. That potential, with D3's dispersion, laid the sheet on the film and set the stack's height. Then r²SCAN+rVV10 relaxed its atoms for up to about eight steps at Γ, and r²SCAN at one other k-point lined up the sheet and the film's middle by the potentials at their atoms. The insulator's edges are medians over 6 cells of the glass alone, which PET-MAD quenched and r²SCAN relaxed. They are from PBE0 with 1/ε∞ of exact exchange, in one snapshot of PET-MAD's zero-point and 300 K vibrations. The sheet is cut from the 2H crystal, as r²SCAN+rVV10 relaxes that. Its edges are the free sheet's in HSE06, each moved as spin–orbit coupling moves r²SCAN's. The code is our DFT code, but for the crystal, the spin–orbit shifts and the glass's ε∞, which are VASP's.", "check_against_measurements": {"summary": "This method failed its check, against 20 barriers for holes by photoemission on MoS₂ and WS₂ of one or more layers. A change of insulator was 1.31 eV off (root mean square), where 0.5 was allowed and predicting no change gives 1.28. The values were 1.0 eV off, and the worst, one each of TiO₂ and ZnO, 2.5 eV. Three changes of channel on silica were 0.95 eV off, against 0.57. Six conduction edges by internal photoemission were from 0.4 eV too low to 1.4 eV too high. These figures are from before hydrogen was tethered to the anions in the melt. The channel's gap, which the barrier for electrons subtracts, is unchecked, as are the density, the permittivity and the bonds.", "properties": {}}, "caveats": ["The barriers rest on the dipoles of the film's faces, which the potential and the assumed amount of hydrogen set, and the standard errors leave that out. The potential feels no long-range field, and nothing keeps a film unpolarised. So a stack's barriers are for the film's middle, between faces whose own can differ by 2 eV. An insulator that is grown on a sheet may meet it quite differently, and its screening of the sheet's gap isn't included.", "A stack has a gap if r²SCAN gives it over 0.3 eV at its one k-point. The others are averaged in, and the mean is unsound if they are the majority.", "By our own rule, a cell is partly crystallised if its cations' strongest Bragg peak is over half a perfect crystal's. Glassy ones have 0.15 to 0.4 of it, and some lie between.", "The hybrid's gaps of these glasses can miss those of real films by about 2 eV either way. Silica's is 9.9 eV against a measured 8.9 (Afanas'ev and Stesmans, 2000).", "The quick quench leaves defects in some films, such as molecules of water, or silicon with under four anions."], "this_stack": {"electron_barrier_ev": 0.859, "hole_barrier_ev": 3.387, "r2scan_gap_at_one_k_point_ev": 1.474}, "mean_of_all_stacks": {"electron_barrier_ev": 1.035, "hole_barrier_ev": 3.21, "percent_with_a_gap": 93.75}, "partly_crystallised": false, "strongest_bragg_peak_of_the_cations": 0.232, "closest_pair_across_without_hydrogen": {"atoms": "S–O", "angstrom": 2.98}, "hydrogens_on_no_anion": 0, "oxygens_with_two_or_more_hydrogens": 1, "quench_ps": 14.7, "structure_from_learned_potential": {"lattice_angstrom": [[10.97, 0.0, 0.0], [-5.485, 9.5, 0.0], [0.0, 0.0, 28.179]], "sites_fractional": [["W", 0.1445, 0.6508, 0.0438], ["S", 0.8113, 0.3169, 0.9887], ["S", 0.8084, 0.3162, 0.0984], ["W", 0.31, 0.9841, 0.0436], ["S", 0.976, 0.6489, 0.9889], ["S", 0.9771, 0.6504, 0.099], ["W", 0.1433, 0.1502, 0.0441], ["S", 0.8104, 0.8166, 0.9887], ["S", 0.8116, 0.8181, 0.0996], ["W", 0.3104, 0.4842, 0.0443], ["S", 0.9772, 0.1506, 0.9885], ["S", 0.9765, 0.1507, 0.0996], ["W", 0.477, 0.8174, 0.0438], ["S", 0.1436, 0.4836, 0.9887], ["S", 0.1428, 0.4843, 0.0995], ["W", 0.4767, 0.3178, 0.0443], ["S", 0.1434, 0.9838, 0.9884], ["S", 0.1441, 0.9838, 0.0994], ["W", 0.6433, 0.6511, 0.0446], ["S", 0.3103, 0.3174, 0.9888], ["S", 0.31, 0.3174, 0.0996], ["W", 0.8105, 0.9838, 0.0439], ["S", 0.4771, 0.6504, 0.9887], ["S", 0.4765, 0.6515, 0.0998], ["W", 0.6434, 0.1501, 0.0433], ["S", 0.31, 0.8175, 0.9883], ["S", 0.3104, 0.8182, 0.0991], ["W", 0.8092, 0.483, 0.0439], ["S", 0.4772, 0.1519, 0.9884], ["S", 0.4772, 0.1506, 0.099], ["W", 0.9773, 0.8178, 0.0438], ["S", 0.6426, 0.4847, 0.9894], ["S", 0.6438, 0.4839, 0.0998], ["W", 0.9769, 0.3166, 0.0441], ["S", 0.644, 0.9838, 0.9882], ["S", 0.6437, 0.9849, 0.0991], ["Ge", 0.4151, 0.7192, 0.3208], ["O", 0.3549, 0.9534, 0.6371], ["O", 0.5257, 0.4762, 0.8077], ["O", 0.4042, 0.7606, 0.6571], ["Ge", 0.9301, 0.2558, 0.7737], ["O", 0.0895, 0.9459, 0.8062], ["Zr", 0.5655, 0.0688, 0.7615], ["O", 0.1369, 0.997, 0.6989], ["O", 0.8845, 0.0393, 0.3257], ["Ge", 0.195, 0.4523, 0.6061], ["O", 0.2581, 0.7376, 0.3172], ["Zr", 0.7486, 0.6482, 0.7597], ["O", 0.656, 0.274, 0.4424], ["O", 0.7695, 0.177, 0.2746], ["O", 0.8667, 0.0462, 0.5268], ["Zr", 0.3528, 0.1133, 0.673], ["O", 0.3354, 0.4353, 0.6262], ["O", 0.912, 0.6545, 0.7181], ["O", 0.6998, 0.0973, 0.3769], ["O", 0.5263, 0.3644, 0.6543], ["Ge", 0.7701, 0.5992, 0.5637], ["Zr", 0.6107, 0.796, 0.6811], ["O", 0.0119, 0.1644, 0.7529], ["O", 0.2995, 0.2227, 0.8169], ["O", 0.3538, 0.2362, 0.7332], ["O", 0.0123, 0.1863, 0.4238], ["O", 0.4235, 0.4422, 0.3909], ["O", 0.8642, 0.6736, 0.6147], ["O", 0.5603, 0.1766, 0.6958], ["Ge", 0.5374, 0.2577, 0.2897], ["Ge", 0.8208, 0.1546, 0.3303], ["Ge", 0.1688, 0.8868, 0.8475], ["O", 0.0459, 0.7842, 0.8907], ["O", 0.0538, 0.5197, 0.8524], ["O", 0.5366, 0.6103, 0.7287], ["O", 0.3598, 0.9602, 0.7286], ["O", 0.9723, 0.6884, 0.3408], ["O", 0.1907, 0.2673, 0.3343], ["O", 0.9686, 0.8991, 0.4062], ["O", 0.5927, 0.9831, 0.8245], ["O", 0.2861, 0.0381, 0.4641], ["O", 0.2686, 0.1631, 0.6189], ["O", 0.5899, 0.4682, 0.5665], ["Ge", 0.5282, 0.7948, 0.435], ["O", 0.235, 0.7905, 0.8203], ["Zr", 0.358, 0.8108, 0.5853], ["O", 0.9667, 0.9646, 0.6122], ["O", 0.4362, 0.6307, 0.4628], ["Zr", 0.012, 0.5371, 0.6936], ["O", 0.6576, 0.3334, 0.2425], ["Zr", 0.1917, 0.5977, 0.798], ["O", 0.1403, 0.0916, 0.5307], ["O", 0.7554, 0.4355, 0.9042], ["O", 0.2449, 0.6, 0.5714], ["Ge", 0.1121, 0.1172, 0.5924], ["O", 0.5047, 0.7701, 0.373], ["O", 0.7025, 0.8609, 0.4472], ["O", 0.2455, 0.8405, 0.2256], ["O", 0.0979, 0.2754, 0.5758], ["Ge", 0.3252, 0.4722, 0.4351], ["Ge", 0.6064, 0.1861, 0.3891], ["O", 0.4207, 0.0758, 0.2818], ["O", 0.5421, 0.866, 0.5576], ["O", 0.7668, 0.1857, 0.7472], ["O", 0.7555, 0.7378, 0.5344], ["O", 0.1839, 0.8008, 0.4054], ["Ge", 0.3585, 0.8974, 0.2731], ["Ge", 0.5099, 0.4876, 0.6175], ["O", 0.8207, 0.4134, 0.6638], ["Zr", 0.148, 0.1029, 0.7619], ["O", 0.1928, 0.4876, 0.4006], ["Ge", 0.3618, 0.4026, 0.3321], ["O", 0.8976, 0.3444, 0.194], ["Zr", 0.7319, 0.8951, 0.5728], ["O", 0.846, 0.6125, 0.8129], ["O", 0.9561, 0.343, 0.4757], ["O", 0.1488, 0.9903, 0.3385], ["O", 0.8379, 0.5156, 0.5288], ["O", 0.6434, 0.3002, 0.3407], ["O", 0.6025, 0.6714, 0.6243], ["O", 0.5296, 0.1956, 0.8048], ["O", 0.2356, 0.3495, 0.478], ["O", 0.9264, 0.2418, 0.8355], ["O", 0.3667, 0.5497, 0.3035], ["Ge", 0.427, 0.5418, 0.7785], ["O", 0.4519, 0.3543, 0.2925], ["Ge", 0.6606, 0.3577, 0.6881], ["O", 0.7727, 0.5965, 0.441], ["Zr", 0.0503, 0.0938, 0.365], ["Ge", 0.4745, 0.3066, 0.7828], ["Zr", 0.0335, 0.2155, 0.5021], ["O", 0.0068, 0.4384, 0.7578], ["O", 0.4288, 0.6833, 0.8117], ["O", 0.9624, 0.3201, 0.3513], ["Ge", 0.5972, 0.8414, 0.8012], ["O", 0.3076, 0.0371, 0.8764], ["Ge", 0.0145, 0.3557, 0.4148], ["O", 0.7171, 0.9517, 0.6372], ["Ge", 0.0681, 0.8403, 0.3738], ["Ge", 0.1731, 0.9529, 0.5128], ["O", 0.5743, 0.8826, 0.7406], ["Zr", 0.0482, 0.5619, 0.3394], ["Ge", 0.8211, 0.3413, 0.2483], ["O", 0.4934, 0.854, 0.2772], ["O", 0.0114, 0.8222, 0.4937], ["O", 0.4298, 0.0597, 0.3828], ["O", 0.9516, 0.4823, 0.2801], ["Zr", 0.8205, 0.455, 0.4627], ["O", 0.0897, 0.4445, 0.652], ["Zr", 0.9664, 0.8115, 0.6675], ["O", 0.7997, 0.8037, 0.7044], ["O", 0.645, 0.4246, 0.7433], ["O", 0.2138, 0.6702, 0.7302], ["O", 0.1274, 0.9984, 0.2391], ["Ge", 0.2967, 0.8163, 0.6887], ["O", 0.9582, 0.4913, 0.4061], ["O", 0.2478, 0.4447, 0.7794], ["O", 0.4515, 0.893, 0.4549], ["Zr", 0.8304, 0.7841, 0.4641], ["O", 0.1227, 0.7385, 0.6598], ["O", 0.7173, 0.7851, 0.8034], ["O", 0.2563, 0.8869, 0.5467], ["Ge", 0.3396, 0.9434, 0.4291], ["Zr", 0.9205, 0.5837, 0.8695], ["H", 0.1962, 0.896, 0.2247], ["H", 0.0295, 0.9681, 0.2342], ["H", 0.9747, 0.4374, 0.1872], ["H", 0.1395, 0.0048, 0.2735], ["H", 0.3963, 0.0585, 0.8617], ["H", 0.97, 0.3371, 0.8486], ["H", 0.667, 0.3608, 0.8929], ["H", 0.3006, 0.1699, 0.845]]}, "structure_after_r2scan": {"lattice_angstrom": [[10.97, 0.0, 0.0], [-5.485, 9.5, 0.0], [0.0, 0.0, 28.179]], "sites_fractional": [["W", 0.0834, 0.5931, 0.0378], ["S", 0.7482, 0.2577, 0.9828], ["S", 0.748, 0.2586, 0.094], ["W", 0.2489, 0.9262, 0.0384], ["S", 0.9149, 0.5918, 0.9826], ["S", 0.916, 0.5925, 0.0933], ["W", 0.0825, 0.0931, 0.0388], ["S", 0.7493, 0.7596, 0.9824], ["S", 0.7497, 0.7594, 0.0938], ["W", 0.2494, 0.4262, 0.0383], ["S", 0.9162, 0.0931, 0.9828], ["S", 0.9151, 0.0927, 0.0943], ["W", 0.4157, 0.7592, 0.0382], ["S", 0.0821, 0.4252, 0.9825], ["S", 0.0828, 0.4269, 0.0937], ["W", 0.4159, 0.2597, 0.0388], ["S", 0.0834, 0.9285, 0.983], ["S", 0.0822, 0.9257, 0.0943], ["W", 0.5826, 0.5925, 0.0382], ["S", 0.2493, 0.259, 0.9829], ["S", 0.2493, 0.2602, 0.0943], ["W", 0.7493, 0.9261, 0.0383], ["S", 0.416, 0.5925, 0.9824], ["S", 0.4161, 0.5928, 0.0939], ["W", 0.5823, 0.0921, 0.0387], ["S", 0.2501, 0.7607, 0.9822], ["S", 0.2489, 0.7591, 0.0938], ["W", 0.7479, 0.4247, 0.0381], ["S", 0.4165, 0.0934, 0.9833], ["S", 0.4155, 0.0924, 0.0944], ["W", 0.9164, 0.7604, 0.038], ["S", 0.5815, 0.4253, 0.9826], ["S", 0.583, 0.4265, 0.0942], ["W", 0.9152, 0.2591, 0.0385], ["S", 0.5827, 0.9261, 0.9827], ["S", 0.5822, 0.9251, 0.0941], ["Ge", 0.4275, 0.7383, 0.3254], ["O", 0.3743, 0.9705, 0.6382], ["O", 0.5396, 0.4928, 0.8085], ["O", 0.4232, 0.7772, 0.6586], ["Ge", 0.9497, 0.2699, 0.7728], ["O", 0.0952, 0.956, 0.806], ["Zr", 0.5811, 0.0856, 0.7644], ["O", 0.1555, 0.0126, 0.7005], ["O", 0.9061, 0.0619, 0.3255], ["Ge", 0.2143, 0.4709, 0.6076], ["O", 0.2698, 0.754, 0.321], ["Zr", 0.7665, 0.6622, 0.763], ["O", 0.6788, 0.2913, 0.4434], ["O", 0.791, 0.1997, 0.2739], ["O", 0.8871, 0.0583, 0.5281], ["Zr", 0.3694, 0.127, 0.675], ["O", 0.3555, 0.4534, 0.6262], ["O", 0.9292, 0.6702, 0.7194], ["O", 0.7194, 0.1155, 0.376], ["O", 0.5459, 0.3858, 0.6565], ["Ge", 0.7911, 0.6157, 0.5658], ["Zr", 0.6307, 0.814, 0.6843], ["O", 0.0303, 0.182, 0.748], ["O", 0.3139, 0.2339, 0.8191], ["O", 0.3707, 0.2481, 0.7353], ["O", 0.0292, 0.2038, 0.4248], ["O", 0.4431, 0.4618, 0.3946], ["O", 0.8828, 0.6899, 0.617], ["O", 0.5767, 0.1933, 0.698], ["Ge", 0.5549, 0.2801, 0.2922], ["Ge", 0.8412, 0.1764, 0.3296], ["Ge", 0.167, 0.8896, 0.8478], ["O", 0.0454, 0.7827, 0.8905], ["O", 0.0663, 0.5268, 0.8534], ["O", 0.5513, 0.6261, 0.7291], ["O", 0.3765, 0.9744, 0.7303], ["O", 0.9854, 0.7042, 0.3442], ["O", 0.2113, 0.2856, 0.3378], ["O", 0.9859, 0.9179, 0.4083], ["O", 0.6058, 0.9969, 0.8269], ["O", 0.3061, 0.0597, 0.4663], ["O", 0.2872, 0.1809, 0.6208], ["O", 0.6105, 0.4861, 0.5683], ["Ge", 0.5428, 0.811, 0.4394], ["O", 0.2435, 0.8028, 0.8201], ["Zr", 0.3792, 0.8294, 0.5873], ["O", 0.985, 0.9819, 0.6139], ["O", 0.4496, 0.647, 0.4671], ["Zr", 0.028, 0.5533, 0.695], ["O", 0.6711, 0.3536, 0.2445], ["Zr", 0.2052, 0.6109, 0.8001], ["O", 0.1605, 0.11, 0.5333], ["O", 0.7506, 0.412, 0.8949], ["O", 0.265, 0.6186, 0.5728], ["Ge", 0.1306, 0.1355, 0.5948], ["O", 0.5179, 0.7861, 0.3775], ["O", 0.7176, 0.8761, 0.4502], ["O", 0.2591, 0.8597, 0.2304], ["O", 0.1145, 0.2924, 0.5776], ["Ge", 0.3424, 0.488, 0.4388], ["Ge", 0.6265, 0.2029, 0.3902], ["O", 0.4371, 0.0987, 0.2846], ["O", 0.5626, 0.8822, 0.5587], ["O", 0.7824, 0.2, 0.7497], ["O", 0.7759, 0.7533, 0.5362], ["O", 0.2015, 0.8207, 0.4088], ["Ge", 0.3743, 0.9198, 0.2771], ["Ge", 0.5314, 0.5081, 0.6193], ["O", 0.8367, 0.4276, 0.6657], ["Zr", 0.1628, 0.1183, 0.7634], ["O", 0.2125, 0.5032, 0.4037], ["Ge", 0.3808, 0.4249, 0.3358], ["O", 0.9008, 0.3645, 0.1908], ["Zr", 0.7495, 0.9083, 0.5762], ["O", 0.8659, 0.6249, 0.8136], ["O", 0.9749, 0.36, 0.4771], ["O", 0.1641, 0.0043, 0.3401], ["O", 0.8603, 0.5333, 0.531], ["O", 0.6624, 0.3193, 0.3427], ["O", 0.6229, 0.693, 0.625], ["O", 0.5533, 0.2175, 0.8071], ["O", 0.2539, 0.3622, 0.481], ["O", 0.9566, 0.2467, 0.8338], ["O", 0.3801, 0.5694, 0.3076], ["Ge", 0.4405, 0.5568, 0.7785], ["O", 0.4748, 0.3815, 0.2964], ["Ge", 0.6775, 0.3746, 0.6905], ["O", 0.795, 0.6161, 0.4432], ["Zr", 0.0674, 0.1106, 0.3663], ["Ge", 0.4881, 0.321, 0.7858], ["Zr", 0.049, 0.2307, 0.504], ["O", 0.0216, 0.453, 0.7588], ["O", 0.4423, 0.6977, 0.8124], ["O", 0.981, 0.3408, 0.3521], ["Ge", 0.6114, 0.8554, 0.8037], ["O", 0.3018, 0.0399, 0.8779], ["Ge", 0.0334, 0.3737, 0.416], ["O", 0.7352, 0.9696, 0.6394], ["Ge", 0.0845, 0.8566, 0.3766], ["Ge", 0.1937, 0.9727, 0.5151], ["O", 0.5914, 0.8993, 0.7428], ["Zr", 0.06, 0.5775, 0.3393], ["Ge", 0.8347, 0.3615, 0.2467], ["O", 0.5085, 0.8766, 0.2832], ["O", 0.0323, 0.8423, 0.4956], ["O", 0.4493, 0.0756, 0.3849], ["O", 0.9646, 0.5007, 0.2799], ["Zr", 0.8415, 0.4732, 0.4647], ["O", 0.108, 0.4621, 0.653], ["Zr", 0.9847, 0.8292, 0.67], ["O", 0.8175, 0.8194, 0.7064], ["O", 0.661, 0.4415, 0.7452], ["O", 0.2315, 0.6822, 0.7313], ["O", 0.1562, 0.032, 0.2397], ["Ge", 0.3139, 0.8297, 0.6909], ["O", 0.9784, 0.5101, 0.4078], ["O", 0.2616, 0.4567, 0.7803], ["O", 0.469, 0.9122, 0.4585], ["Zr", 0.8496, 0.803, 0.4667], ["O", 0.1411, 0.7556, 0.6617], ["O", 0.7314, 0.799, 0.805], ["O", 0.2778, 0.9045, 0.5474], ["Ge", 0.3581, 0.9627, 0.4319], ["Zr", 0.9245, 0.5782, 0.8717], ["H", 0.2175, 0.9219, 0.2268], ["H", 0.0634, 0.0075, 0.229], ["H", 0.9807, 0.4553, 0.183], ["H", 0.1516, 0.0268, 0.2742], ["H", 0.3921, 0.0454, 0.8747], ["H", 0.9963, 0.3373, 0.85], ["H", 0.6881, 0.3324, 0.8755], ["H", 0.3132, 0.1777, 0.8467]]}, "definitions": "The barrier for holes is the channel's valence edge less the insulator's, and that for electrons is the insulator's conduction edge less the channel's. By our own rule, the glass's valence edge passes over one filled level for every 20 anions, which in oxides usually puts it 0.2 to 0.7 eV under the highest, and with nitrogen can put it further. Its conduction edge passes over up to as many empty levels that are spread over fewer than ten atoms.", "run_times": ["r²SCAN and HSE06 on the channel in our DFT code, 2 runs (3 to 12 atoms): 22 to 28 s each on 16 vCPUs (AMD EPYC, Intel Xeon).", "melt, quench and vibrations of the glass with PET-MAD, 6 runs (105 atoms): 1,312 to 3,438 s each on 4 vCPUs (AMD EPYC, Intel Xeon).", "r²SCAN relaxation of the glass in our DFT code, 6 runs (105 atoms): 125 to 722 s each on 16 vCPUs (AMD EPYC, Intel Xeon).", "levels of the glass in our DFT code, once with HSE06 and twice with dielectric-dependent PBE0, 6 runs (105 atoms): 249 to 643 s each on 16 vCPUs (AMD EPYC, Intel Xeon).", "melt and quench of the film with PET-MAD, 16 runs (132 atoms): 806 to 3,617 s each on 4 vCPUs (AMD EPYC, Intel Xeon).", "relaxation of the sheet on the film with PET-MAD and D3, 16 runs (168 atoms): 382 to 946 s each on 4 vCPUs (AMD EPYC, Intel Xeon).", "r²SCAN+rVV10 relaxation of the stack in our DFT code, 16 runs (168 atoms): 64 to 128 s each on 16 vCPUs (AMD EPYC, Intel Xeon)."]}